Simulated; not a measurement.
{"formula": "SrZnSn(PO4)2", "space_group": "P-1", "property": "Mössbauer parameters", "of": {"nucleus": "119Sn"}, "method": {"name": "r²SCAN", "program": "dft", "known_error": "In our tests its isomer shifts missed 27 measured ones by 0.12 mm/s on average, and its splittings were typically a quarter off, and too large for tin(II)."}, "notes": ["The parameters are for atoms at rest. Velocities are for the γ ray of 23.87 keV. The splitting has the sign of eQVzz, for the excited level's tabulated quadrupole moment Q of −132 mb (Stone, IAEA, INDC(NDS)-0833, 2021).", "The isomer shift is against CaSnO₃ or SnO₂, from the density at the nucleus by a straight line that is fitted to the measured shifts of 27 sites. How well it ranks similar crystals hasn't been tested.", "Spin–orbit coupling is left out, which can move the gradients at and beside Sn. In our tests it moved some heavy elements' by next to nothing, and Bi's in Bi₂Se₃ by over half.", "The remaining notes are on the crystal's structure and ground state.", "The gap in r²SCAN is typically 20 to 30% too narrow, by our tests."], "values": {"sites": {"Sn": {"isomer_shift_mm_per_s": 3.08, "quadrupole_splitting_mm_per_s": 2.08, "Vzz_1e21_V_per_m2": -24.9, "asymmetry": 0.15, "Vzz_axis": "at 42° to its shortest bond (to O)"}}}, "structure": {"cell": {"a": 5.343, "b": 8.291, "c": 9.474, "alpha": 109.89, "beta": 106.34, "gamma": 93.36}, "sites": [["Sr", "2i", 0.1144, 0.2622, 0.5089], ["Zn", "2i", 0.399, 0.6959, 0.8895], ["Sn", "2i", 0.0083, 0.8383, 0.1144], ["P", "2i", 0.1807, 0.5184, 0.245], ["P", "2i", 0.4513, 0.9776, 0.7365], ["O", "2i", 0.0516, 0.6052, 0.9014], ["O", "2i", 0.1328, 0.7083, 0.2697], ["O", "2i", 0.1704, 0.4918, 0.3937], ["O", "2i", 0.2441, 0.0419, 0.6331], ["O", "2i", 0.3048, 0.8215, 0.7501], ["O", "2i", 0.3061, 0.0676, 0.3169], ["O", "2i", 0.4473, 0.4982, 0.2125], ["O", "2i", 0.4055, 0.8735, 0.0958]], "relaxed_in": "r²SCAN", "starting_structure": "a calculated one from the Alexandria database"}, "ground_state": {"method": "r²SCAN", "program": "dft", "energy_above_hull_meV_per_atom": 38, "magnetic_order": "none"}, "notes_on_the_results": {"notes": ["By Löwdin's projections, Sn's valence shell holds 1.67 s and 1.38 p electrons, of which the p orbital along the axis of Vzz holds 0.66 electrons, and the two across it 0.36 each on average. These counts move charge from anions to cations, so they compare only between sites with like neighbours, and to about 0.03 electron. In our tests such counts followed large changes of a gradient, but not always those of about 10%. In a few test crystals an s electron was worth about +3.6 mm/s of shift, and a p electron −0.4."]}, "run_times": {"this_property": ["r²SCAN single point with electric field gradients (26 atoms, 112 k-points): 15 s on 16 vCPUs (AMD EPYC).", "r²SCAN single point (26 atoms, 112 k-points): 38 s on 16 vCPUs (AMD EPYC).", "Together these used 14 vCPU-minutes."]}}